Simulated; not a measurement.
{"formula": "ScMnC2", "space_group": "P6_3/mmc", "property": "plasma frequency and Fermi velocity", "method": {"name": "r²SCAN", "program": "The DFT code and BoltzTraP2 26.3.1", "known_error": "In our tests on 28 metals, its plasma frequencies missed the measured ones by 13% in the median and were mostly too high, most of all in the magnets Fe and FeSn, at 1.7 and 2.6 times the measured."}, "notes": ["BoltzTraP2 interpolated the bands from 224 irreducible k-points. The sums over the Fermi surface are at 300 K, without spin–orbit coupling, averaged over magnetic domains. The plasma frequency is Drude's, unscreened. All electrons are taken to have one mean free path λ, which isn't calculated. Correlations that make electrons heavier are left out.", "These are the figures of the magnetic order that is given, and can change much with that order.", "The remaining notes are on the crystal's structure and ground state.", "A non-collinear magnetic order, of which none was calculated, may be lower.", "r²SCAN can give a metal moments that are too large, or that the real one lacks, and can choose the wrong order."], "caution": "The crystal's structure or ground state is in some doubt; see the notes after the results.", "structure": {"cell": {"a": 3.336, "c": 8.828}, "sites": [["Sc", "2a", 0, 0, 0], ["Mn", "2c", "1/3", "2/3", 0.25], ["C", "4f", "1/3", "2/3", 0.6658]], "relaxed_in": "r²SCAN", "starting_structure": "a calculated one from the Open Quantum Materials Database"}, "values": {"plasma_frequency_eV": 2.21, "rms_fermi_velocity_1e5_m_per_s": 2.68, "resistivity_times_mean_free_path_1e-16_ohm_m2": 28.1, "lowest_plasma_frequency_eV": 1.96, "highest_plasma_frequency_eV": 2.64, "resistivity_times_mean_free_path_along_best_axis_1e-16_ohm_m2": 20.4, "resistivity_times_mean_free_path_along_worst_axis_1e-16_ohm_m2": 34.6}, "ground_state": {"method": "r²SCAN", "program": "dft", "energy_above_hull_meV_per_atom": 6, "magnetic_order": "antiferromagnetic"}, "notes_on_the_results": {"notes": ["The plasma frequency is 1.96 eV in the ab plane and 2.64 along c, with a root mean square of 2.21. On their own k-mesh, these sums have 0.28 states per eV and atom at the Fermi level.", "The resistivity times λ is 34.6 × 10⁻¹⁶ Ω m² in the ab plane and 20.4 along c, with a harmonic mean of 28.1.", "The remaining notes are on the crystal's structure and ground state.", "In its magnetic order, a distortion strains the crystal by up to 0.8% and shifts atoms by up to 0.02 Å, which is averaged out in the structure that is given."]}, "run_times": {"this_property": ["r²SCAN single point with band energies, 3 runs (16 atoms, 768 k-points, spin-polarised): from 19 s (bands at 90 k-points) to 33 s (bands at 320 k-points) on 16 vCPUs (AMD EPYC), summing to 76 s.", "BoltzTraP2, band interpolation and Boltzmann transport, 2 runs (16 atoms, 12 bands): 5 s (90 irreducible k-points) and 5 s (224 irreducible k-points) on 4 vCPUs (AMD EPYC).", "Together these used 21 vCPU-minutes."]}}